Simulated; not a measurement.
{"material": "Fm-3m Pd(111) on P6/mmm ThIr₅(0001)", "family": "joints between two conductors", "design": {"substrate": "ThIr5", "film": "Pd", "fit": 1}, "method": "One abrupt interface between two stoichiometric slabs in vacuum, at 0 K, with the film strained to the substrate. Indices are on the axes of each space group's standard setting. Each crystal was relaxed beforehand in r²SCAN+rVV10 in VASP. The learned potential PET-MAD ranked its faces and endings, and with D3 chose the arrangement, and but for magnetic metals and some other magnets set the film's thinning and inner displacements and each slab's far face, which DFT holds as they are. r²SCAN+rVV10 in our DFT code (PAW, 480 eV, dipole correction) relaxed up to 6 Å on each side of the interface, and the same atoms of each slab alone, for up to three pairs of endings. The values are those of the pair with the highest work of separation less the cost of its two cuts, which is the potential's less what the bare slabs gain in DFT.", "check_against_measurements": {"summary": "The works were compared with published values for 30 pairs. The 6 pairs of solid elements, whose values rest on estimated surface energies, were 0.27 J/m² off (root mean square), but the 24 of a metal on a carbide, nitride or boride, mostly measured as liquid drops and then raised by 28% (the median by which the solid metals' calculated surface energies exceed their liquids' measured surface tensions), were 1.3 J/m² too high on average, and their differences hardly beat predicting none (1.15 against 1.26 J/m²). The work functions of 41 faces, nearly all of elements, were 0.31 eV off, and 0.11 eV too low on average. Works between other compounds, and the distance, are unchecked. About a fifth of the library was added after this comparison: most of its magnets, ordered alloys and semimetals, every crystal of over 24 atoms, and those with Pr, Nd or a noble gas.", "properties": {"work of separation": {"bar": "missed, with an error in a change of 1.18 J/m², against a bar of 0.45 and 1.44 for predicting no change", "least_change_taken_as_resolved": "1.45 J/m²"}, "contact potential": {"bar": "missed, with an error in a change of 0.41 eV, against a bar of 0.30 and 0.82 for predicting no change", "least_change_taken_as_resolved": "0.45 eV"}}}, "warnings": ["Nothing tests how far the two crystals would react in time, or whether this interface could be grown. Other faces, endings or oxygen contents can give very different values."], "substrate": {"formula": "ThIr5", "space_group": "P6/mmm", "lattice_lengths_A": [5.281, 5.281, 4.333], "face": "(0001)", "cells_in_the_ending": 1, "outer_planes_before_relaxing": "Ir₃, ThIr₂ at 2.2 Å", "on_the_relaxed_bare_face": "each element's outermost atom lies at a depth of 0.0 Å for Ir and 1.9 Å for Th", "bare_work_function_eV": 5.47}, "film": {"formula": "Pd", "space_group": "Fm-3m", "lattice_lengths_A": [3.897, 3.897, 3.897], "face": "(111)", "cells_in_the_ending": 1, "outer_planes_before_relaxing": "Pd, Pd at 2.3 Å", "note": "The lattice lengths are the unstrained crystal's, and the bare levels the strained film's.", "bare_work_function_eV": 5.41}, "fit": "4 cells of Pd(111) on 1 of ThIr₅(0001), with [1-10] along [11-20], in 24.2 Å² and 42 atoms; the film is strained by −4.2% and −4.2% in the plane and +4.4% along its normal", "values": {"work_of_separation_J_per_m2": 4.39, "shortest_distance_across_A": 2.66, "contact_potential_eV": -0.07}, "standard_errors": {}, "definitions": {"work_of_separation_J_per_m2": "The energy to part the interface into two relaxed slabs, with the film still strained.", "shortest_distance_across_A": "The shortest distance between an atom of the substrate and one of the film.", "contact_potential_eV": "The film's work function less the substrate's, on the bare faces that join."}, "search": ["the learned potential PET-MAD, with D3's dispersion, relaxed 32 placings of 2 pairs of endings, and has a work of separation of 4.44 J/m² for this one", "ThIr₅ ends, before relaxing and in one cell of its face, in Ir₃, ThIr₂ at 2.2 Å"], "other_endings": ["in the same DFT with ThIr₅ ending in ThIr₂, Ir₃ at 2.2 Å, which ranks 0.19 J/m² behind: contact potential +0.70 eV and work of separation 4.25 J/m², with a bare work function of 4.70 eV for ThIr₅ and Pd–Ir nearest across (its joined cell's furthest atom, of Th, moved 0.30 Å)"], "bonding": "shortest distance across 2.66 Å (Pd–Ir, the film's atom first); contacts within 1.17 times their covalent radii and 0.7 Å of both atoms' shortest: Pd–Ir 37.3 per nm² at 2.66–2.73 Å", "structure": {"cell_A": [[5.281, 0.0, 0.0], [-2.641, 4.574, 0.0], [0.0, 0.0, 38.4]], "symbols": "Th Ir Ir Ir Ir Ir Th Ir Ir Ir Ir Ir Th Ir Ir Ir Ir Ir Pd Pd Pd Pd Pd Pd Pd Pd Pd Pd Pd Pd Pd Pd Pd Pd Pd Pd Pd Pd Pd Pd Pd Pd", "substrate_atoms": 18, "positions_from_the_learned_potential_A": [[-2.63, 4.57, 7.24], [0.06, 2.67, 6.86], [2.7, 1.91, 6.86], [-1.18, 2.1, 9.13], [-0.16, 4.57, 8.98], [1.46, 2.47, 9.13], [-2.62, 4.56, 11.48], [0.02, 3.12, 11.2], [2.65, 1.45, 11.2], [-1.2, 2.1, 13.36], [-0.19, 4.57, 13.48], [1.44, 2.46, 13.36], [-2.62, 4.56, 15.66], [0.03, 2.97, 15.55], [2.68, 1.58, 15.55], [-1.21, 2.12, 17.69], [-0.17, 4.57, 17.62], [1.43, 2.42, 17.69], [1.37, 2.27, 31.54], [2.68, 3.03, 29.18], [-1.28, 3.8, 26.86], [1.36, 2.27, 24.53], [2.69, 3.03, 22.2], [1.37, 3.82, 19.87], [-1.27, 2.27, 31.54], [0.04, 3.03, 29.18], [1.36, 3.8, 26.86], [-1.28, 2.27, 24.54], [0.04, 3.03, 22.21], [-1.3, 3.78, 19.86], [0.05, 4.56, 31.54], [4.01, 0.74, 29.18], [0.04, 1.51, 26.86], [0.04, 4.56, 24.53], [4.0, 0.74, 22.2], [2.68, 1.5, 19.91], [-2.59, 4.56, 31.54], [1.36, 0.74, 29.18], [2.68, 1.51, 26.86], [-2.6, 4.56, 24.54], [1.36, 0.74, 22.2], [0.06, 1.49, 19.89]], "relaxed_positions_A": [[-2.63, 4.57, 7.24], [0.06, 2.67, 6.86], [2.7, 1.91, 6.86], [-1.18, 2.1, 9.13], [-0.16, 4.57, 8.98], [1.46, 2.47, 9.13], [-2.62, 4.56, 11.48], [0.02, 3.12, 11.2], [2.65, 1.45, 11.2], [-1.27, 2.24, 13.37], [-0.03, 4.58, 13.47], [1.37, 2.33, 13.38], [-2.62, 4.57, 15.74], [0.01, 2.99, 15.56], [2.68, 1.58, 15.56], [-1.28, 2.27, 17.69], [0.0, 4.59, 17.65], [1.36, 2.3, 17.68], [1.39, 2.25, 31.61], [2.71, 3.01, 29.26], [-1.25, 3.77, 26.93], [1.37, 2.26, 24.59], [2.67, 3.03, 22.23], [1.37, 3.8, 19.88], [-1.25, 2.25, 31.61], [0.07, 3.01, 29.26], [1.39, 3.77, 26.93], [-1.28, 2.26, 24.59], [0.04, 3.03, 22.25], [-1.29, 3.8, 19.88], [0.07, 4.53, 31.61], [4.03, 0.72, 29.26], [0.07, 1.48, 26.93], [0.05, 4.55, 24.59], [3.99, 0.74, 22.24], [2.68, 1.5, 19.92], [-2.57, 4.53, 31.61], [1.39, 0.72, 29.26], [2.71, 1.48, 26.93], [-2.6, 4.55, 24.59], [1.35, 0.74, 22.24], [0.04, 1.49, 19.89]], "largest_force_eV_per_A": 0.073}, "run_times": ["structure search with the learned potential PET-MAD and D3 (42 atoms): 91 s on 16 vCPUs (AMD EPYC).", "r²SCAN+rVV10 relaxation of a slab in our DFT code, 5 runs (18 to 42 atoms): 34 to 216 s each on 16 vCPUs (AMD EPYC, Intel Xeon).", "r²SCAN+rVV10 single point of a slab in our DFT code, 5 runs (18 to 42 atoms): 27 to 142 s each on 16 vCPUs (AMD EPYC, Intel Xeon)."]}